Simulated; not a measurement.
{"formula": "Y3Au2Sn4", "space_group": "C2/m", "property": "relaxed structure and formation energy", "method": {"name": "r²SCAN", "program": "our DFT code", "known_error": "On alloys and other crystals with few anions or none in our tests, it missed measured formation enthalpies by 0.05 eV per atom and volumes by 1.5% on average. Its competing phases and elements may have used any of our builds. Put on one zero, their energies agreed within 0.13 meV per atom in nine of ten, but about one magnetic run in fifty ended in another state."}, "notes": ["DFT took every step of the relaxation. No distortion of lower symmetry was looked for, except any that an order of spins or orbitals brings, so the crystal may be unstable against one.", "The values with spin–orbit coupling rest on a further run, with no atom moved. All the others leave it out. In our tests on six compounds, our DFT code and VASP differed by 0.01 eV per atom on average in the coupling's effect on the formation energy.", "The hull is built from a list of measured and predicted phases of these elements, in the same method. Most of those were relaxed by a learned potential and then loosely by DFT, which in a few left the potential's cell as it was.", "In our tests the cohesive energies of 22 transition metals missed by 0.4 eV per atom on average, and a compound carries its elements' errors in proportion.", "The states at the Fermi level are averaged over about 0.1 eV.", "A label such as Y1 counts that element's sites, in the structure's order.", "The formation energy is relative to hcp Y (ferromagnetic in r²SCAN, unlike the real metal; the moments lower that metal by about 40 meV per Y atom), fcc Au and grey Sn.", "Our list of phases has no other structure of this formula, so none was compared.", "r²SCAN puts grey tin, the reference for Sn, about 0.1 eV per atom too far below white tin, the metal (against the real difference in Mehl et al., arXiv:2010.07168). So a metal's formation energy can be about 0.1 eV too high for each Sn atom, as our fit to measured intermetallics also finds, with a wide scatter. That changes its energy above the hull only where elemental Sn is a competing phase."], "caution": "Some of these results are doubtful; see the notes after them.", "structure": {"cell": {"a": 11.519, "b": 4.588, "c": 8.942, "beta": 104.34}, "sites": [["Y", "2a", 0, 0, 0], ["Y", "4i", 0.3271, 0, 0.3423], ["Au", "4i", 0.3562, 0, 0.6852], ["Sn", "4i", 0.0347, 0, 0.36], ["Sn", "4i", 0.3101, 0, 0.9651]], "relaxed_in": "r²SCAN", "before_relaxation": {"source": "a guess, made by putting other elements into a known structure and scaling its cell", "space_group": "C2/m", "cell": {"a": 11.833, "b": 4.375, "c": 8.768, "beta": 97.88}, "sites": [["Y", "2a", 0, 0, 0], ["Y", "4i", 0.336, 0, 0.3313], ["Au", "4i", 0.3887, 0, 0.7211], ["Sn", "4i", 0.0545, 0, 0.3924], ["Sn", "4i", 0.2773, 0, 0.9464]]}}, "values": {"formation_energy_eV_per_atom": -0.685, "energy_above_hull_meV_per_atom": 170, "cohesive_energy_eV_per_atom": 4.27, "band_gap_eV": 0.0, "states_at_fermi_level_per_eV_per_atom": 0.42, "unenhanced_sommerfeld_coefficient_mJ_per_K2_per_mol_of_atoms": 0.98, "density_g_per_cm3": 8.24, "volume_Å3_per_atom": 25.44, "magnetic_order": "none", "formation_energy_with_spin_orbit_eV_per_atom": -0.698, "band_gap_with_spin_orbit_eV": 0.0, "states_at_fermi_level_with_spin_orbit_per_eV_per_atom": 0.4, "dimensions_of_bonding": 3, "is_polar": false, "nearest_neighbours_Å": {"Au–Sn": 2.68, "Y–Au": 3.0, "Y–Sn": 3.13}, "neighbours": {"Y1": "8 Sn (4 at 3.13, 2 at 3.14 and 2 at 3.66 Å) and 4 Au at 3.69 Å", "Y2": "4 Au (1 at 3.00, 2 at 3.09 and 1 at 3.72 Å) and 8 Sn at 3.29 to 3.63 Å", "Au": "3 Sn (1 at 2.68 and 2 at 2.69 Å) and 6 Y (3 at 3.00 to 3.09 and 3 at 3.69 to 3.72 Å)", "Sn1": "2 Au at 2.69 Å, 1 Sn at 2.81 Å and 6 Y at 3.14 to 3.58 Å", "Sn2": "1 Au at 2.68 Å, 2 Sn at 2.83 Å and 6 Y at 3.13 to 3.66 Å"}, "lowest_mixture_of_other_formulas": [{"formula": "YAuSn", "space_group": "F-43m", "share_of_atoms": 0.667, "formation_energy_eV_per_atom": -0.963, "structure_is_by_analogy": true}, {"formula": "YSn2", "space_group": "Cmcm", "share_of_atoms": 0.333, "formation_energy_eV_per_atom": -0.639, "structure_is_from": "the Materials Project"}], "energy_above_that_mixture_meV_per_atom": 170, "lower_form_from_a_second_start": {"space_group": "C2/m", "cell": {"a": 11.708, "b": 4.711, "c": 8.814, "beta": 112.27}, "sites": [["Y", "2a", 0, 0, 0], ["Y", "4i", 0.3236, 0, 0.3419], ["Au", "4i", 0.4713, 0, 0.7675], ["Sn", "4i", 0.0772, 0, 0.4058], ["Sn", "4i", 0.2981, 0, 0.9361]]}}, "notes_on_the_results": {"notes": ["The crystal's relaxation moved far from the starting structure.", "Started from a learned potential's guess instead, DFT relaxes the crystal into another form, with space group C2/m and 25.00 Å³ per atom, which is 12 meV per atom lower, and which the energy above the hull doesn't count.", "Neighbours in that form: Y1 has 4 Au at 3.06 Å, 8 Sn (4 at 3.23, 2 at 3.34 and 2 at 3.74 Å) and 2 Y at 3.85 Å. Y2 has 2 Au at 2.91 and 3.49 Å, 8 Sn at 3.14 to 3.66 Å and 1 Y at 3.85 Å. Au has 4 Sn (2 at 2.75, 1 at 2.93 and 1 at 2.96 Å) and 4 Y (1 at 2.91, 2 at 3.06 and 1 at 3.49 Å). Sn1 has 2 Au at 2.75 Å, 1 Sn at 2.88 Å and 4 Y (3 at 3.14 and 1 at 3.34 Å) [2 more Y at 3.66 Å]. Sn2 has 2 Au at 2.93 and 2.96 Å, 2 Sn at 3.01 Å and 6 Y at 3.23 to 3.74 Å. The shortest Au–Au distance is 3.89 Å.", "The other values and the later notes are of the crystal, and not of that form.", "The YAuSn in the mixture lies 51 meV per atom below a measured form, which is in space group P6_3mc (COD 1510305).", "No lower state came from starting with parallel or opposed spins."]}, "run_times": {"relaxation_and_ground_state": ["The learned potential PET-MAD, first guess at the structure, which DFT may not use (9 atoms): 11 s on 4 vCPUs (AMD EPYC).", "Our DFT code, r²SCAN single point, 6 runs (9 atoms): from 11 s (144 k-points, light settings) to 19 s (48 k-points, spin-polarised) on 4 vCPUs (AMD EPYC), summing to 85 s.", "Our DFT code, r²SCAN single point, 12 runs: from 9 s (9 atoms, 144 k-points, spin-polarised, light settings) to 23 s (18 atoms, 90 k-points, spin-polarised, light settings) on 16 vCPUs (AMD EPYC), summing to 2.5 min.", "Our DFT code, r²SCAN relaxation, 5 runs (9 atoms): from 5 s (72 k-points, 2 steps) to 20 s (450 k-points, 5 steps) on 16 vCPUs (AMD EPYC), summing to 63 s.", "Our DFT code, r²SCAN single point with band energies (9 atoms, 200 k-points, bands at 264 k-points): 14 s on 16 vCPUs (AMD EPYC).", "Our DFT code, r²SCAN single point with density of states (9 atoms, 100 k-points, 800-point k-mesh for the density of states): 12 s on 16 vCPUs (AMD EPYC).", "Our DFT code, r²SCAN+SOC single point with density of states (9 atoms, 100 k-points, 800-point k-mesh for the density of states): 37 s on 16 vCPUs (AMD EPYC).", "Together these used 81 vCPU-minutes."]}}